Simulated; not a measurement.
{"formula": "Hf5NbZn4", "space_group": "P4/mmm", "property": "plasma frequency and Fermi velocity", "method": {"name": "r²SCAN", "program": "The DFT code and BoltzTraP2 26.3.1", "known_error": "In our tests on 28 metals, its plasma frequencies missed the measured ones by 13% in the median and were mostly too high, most of all in the magnets Fe and FeSn, at 1.7 and 2.6 times the measured."}, "notes": ["BoltzTraP2 interpolated the bands from 304 irreducible k-points. The sums over the Fermi surface are at 300 K, without spin–orbit coupling. The plasma frequency is Drude's, unscreened. All electrons are taken to have one mean free path λ, which isn't calculated. Correlations that make electrons heavier are left out."], "structure": {"cell": {"a": 3.317, "c": 16.573}, "sites": [["Hf", "1a", 0, 0, 0], ["Hf", "2g", 0, 0, 0.1959], ["Hf", "2g", 0, 0, 0.3952], ["Nb", "1d", 0.5, 0.5, 0.5], ["Zn", "2h", 0.5, 0.5, 0.0974], ["Zn", "2h", 0.5, 0.5, 0.2941]], "relaxed_in": "r²SCAN", "starting_structure": "a calculated one from the Alexandria database"}, "values": {"plasma_frequency_eV": 3.48, "rms_fermi_velocity_1e5_m_per_s": 3.57, "resistivity_times_mean_free_path_1e-16_ohm_m2": 15.8, "lowest_plasma_frequency_eV": 1.66, "highest_plasma_frequency_eV": 4.1, "resistivity_times_mean_free_path_along_best_axis_1e-16_ohm_m2": 11.8, "resistivity_times_mean_free_path_along_worst_axis_1e-16_ohm_m2": 50.2}, "ground_state": {"method": "r²SCAN", "program": "dft", "energy_above_hull_meV_per_atom": 34, "magnetic_order": "none"}, "notes_on_the_results": {"notes": ["The plasma frequency is 4.10 eV in the ab plane and 1.66 along c, with a root mean square of 3.48. On their own k-mesh, these sums have 0.66 states per eV and atom at the Fermi level.", "The resistivity times λ is 11.8 × 10⁻¹⁶ Ω m² in the ab plane and 50.2 along c, with a harmonic mean of 15.8."]}, "run_times": {"this_property": ["r²SCAN single point with band energies (10 atoms, 288 k-points, bands at 56 k-points): 25 s on 4 vCPUs (AMD EPYC).", "r²SCAN single point with band energies, 4 runs (10 atoms, 288 k-points): from 13 s (bands at 128 k-points) to 32 s (bands at 320 k-points) on 16 vCPUs (AMD EPYC), summing to 89 s.", "BoltzTraP2, band interpolation and Boltzmann transport, 3 runs (10 atoms, 8 bands): from 5 s (56 irreducible k-points) to 5 s (304 irreducible k-points) on 4 vCPUs (AMD EPYC), summing to 15 s.", "Together these used 26 vCPU-minutes."]}}